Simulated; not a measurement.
{"material": "amorphous Al₀.₆Hf₀.₄O₁.₇ on GaP", "family": "amorphous insulators on silicon, germanium and other cubic channels", "design": {"channel": "GaP", "host": "Al", "guest": "Hf", "share": 0.4, "nitrogen": 0}, "what": "one periodic stack of amorphous Al₀.₆Hf₀.₄O₁.₇ and GaP(001), with two interfaces", "formula": "Al30Ga48Hf20O97P40", "method": "A stack is periodic, with two abrupt interfaces on GaP(001), and has no native oxide, interlayer, hydrogen or fixed charge. Both of the channel's faces end in Ga. The insulator has just enough extra anions to take the electrons of the faces' cut bonds. The insulator was melted and quenched between the faces by the learned potential PET-MAD, with every mass set to 25 u, under restraints that keep the channel whole, its back bonds free of anions, the anions apart and the film unpolarised. Then r²SCAN relaxed it for up to about eight steps at one k-point, with the channel's inner planes held, and lined up the two sides by the potentials at their atoms. The insulator's edges are medians over 6 cells of the glass alone, which PET-MAD quenched and r²SCAN relaxed. They are from PBE0 with 1/ε∞ of exact exchange, in one snapshot of PET-MAD's zero-point and 300 K vibrations. The channel's edges are HSE06's at r²SCAN's lattice, with the valence edge raised as spin–orbit coupling raises r²SCAN's. The code is our DFT code, but for the channel's lattice and spin–orbit shift and the glass's ε∞, which are VASP's.", "check_against_measurements": {"summary": "This method failed its check, against internal photoemission from one group on 12 channels and photoemission from seven groups on silicon. Between channels, a change in the insulator's conduction edge over the channel's valence edge was 0.68 eV off (root mean square), where 0.5 was allowed and predicting no change gives 0.70. A change of insulator was 0.69 eV off for electrons, against 0.64, and 0.87 for holes, against 0.92. Without silica, both were about twice as far off as predicting no change. Against internal photoemission, the conduction edges of insulators other than silica lay 0.5 eV too low on silicon, on average, and 0.5 eV too high on germanium. Barriers for holes were 0.7 eV too high on average, and Al₂O₃'s and HfO₂'s on silicon 0.9 to 2.3 eV too high. Nine of the alloy channels weren't compared, SiGe among them. The channel's gap, which the barrier for electrons subtracts, is unchecked, as are the density, the permittivity and the bonds.", "properties": {}}, "caveats": ["The potential feels no long-range field, and it sets where the ions near the interface end up, and so the interface's dipole. Melting eight pairs again in r²SCAN moved their mean barriers by up to 0.7 eV, and the standard errors leave that out.", "A stack has a gap if r²SCAN gives it over 0.3 eV at its one k-point. The others are averaged in, and the mean is unsound if they are the majority.", "By our own rule, a cell is partly crystallised if its cations' strongest Bragg peak is over half a perfect crystal's. Glassy ones have 0.15 to 0.4 of it, and some lie between.", "The hybrid's gaps of these glasses can miss those of real films by about 2 eV either way. Silica's is 9.9 eV against a measured 8.9 (Afanas'ev and Stesmans, 2000)."], "against_photoemission": "This very pair wasn't compared. In the check's Al₂O₃ on GaP, the insulator's conduction edge over the channel's valence edge is 0.21 eV below one group's measured value, and the barrier for holes is 1.27 eV above what follows from that group's gap of the insulator. This design may miss by another amount.", "this_stack": {"electron_barrier_ev": 1.788, "hole_barrier_ev": 2.787, "r2scan_gap_at_one_k_point_ev": 2.275}, "mean_of_all_stacks": {"electron_barrier_ev": 1.929, "hole_barrier_ev": 2.645, "percent_with_a_gap": 100.0}, "partly_crystallised": false, "strongest_bragg_peak_of_the_cations": 0.184, "mean_atom_of_the_channel_faces": {"bonds_to_insulator_anions": 2.062, "bonds_to_insulator_cations": 0.125, "bonds_along_the_face": 0.0, "share_with_under_four_bonds": 0.0}, "largest_force_left_ev_angstrom": 0.062, "quench_ps": 13.8, "structure_from_learned_potential": {"lattice_angstrom": [[10.9, 0.0, 0.0], [0.0, 10.9, 0.0], [0.0, 0.0, 31.77]], "sites_fractional": [["Ga", 0.0334, 0.0311, 0.4275], ["Ga", 0.253, 0.2526, 0.42], ["Ga", 0.0375, 0.5419, 0.4357], ["Ga", 0.244, 0.7713, 0.426], ["Ga", 0.4754, 0.0135, 0.4366], ["Ga", 0.7281, 0.2378, 0.4357], ["Ga", 0.4787, 0.4868, 0.4253], ["Ga", 0.7071, 0.712, 0.4383], ["P", 0.1213, 0.3873, 0.3864], ["P", 0.3793, 0.1247, 0.3815], ["P", 0.1201, 0.8849, 0.3811], ["P", 0.3615, 0.6266, 0.3869], ["P", 0.6216, 0.3693, 0.3874], ["P", 0.8722, 0.1303, 0.3922], ["P", 0.6142, 0.8727, 0.3956], ["P", 0.8685, 0.6214, 0.3936], ["Ga", 0.9967, 0.2534, 0.345], ["Ga", 0.2518, 0.0012, 0.3405], ["Ga", 0.9912, 0.7469, 0.345], ["Ga", 0.2472, 0.5001, 0.3418], ["Ga", 0.5028, 0.2514, 0.3416], ["Ga", 0.747, 0.9945, 0.3483], ["Ga", 0.4992, 0.7525, 0.3461], ["Ga", 0.7521, 0.4974, 0.3457], ["P", 0.125, 0.125, 0.3002], ["P", 0.375, 0.375, 0.3002], ["P", 0.125, 0.625, 0.3002], ["P", 0.375, 0.875, 0.3002], ["P", 0.625, 0.125, 0.3002], ["P", 0.875, 0.375, 0.3002], ["P", 0.625, 0.625, 0.3002], ["P", 0.875, 0.875, 0.3002], ["Ga", 0.0, 0.0, 0.2573], ["Ga", 0.25, 0.25, 0.2573], ["Ga", 0.0, 0.5, 0.2573], ["Ga", 0.25, 0.75, 0.2573], ["Ga", 0.5, 0.0, 0.2573], ["Ga", 0.75, 0.25, 0.2573], ["Ga", 0.5, 0.5, 0.2573], ["Ga", 0.75, 0.75, 0.2573], ["P", 0.125, 0.375, 0.2144], ["P", 0.375, 0.125, 0.2144], ["P", 0.125, 0.875, 0.2144], ["P", 0.375, 0.625, 0.2144], ["P", 0.625, 0.375, 0.2144], ["P", 0.875, 0.125, 0.2144], ["P", 0.625, 0.875, 0.2144], ["P", 0.875, 0.625, 0.2144], ["Ga", 0.0, 0.25, 0.1715], ["Ga", 0.25, 0.0, 0.1715], ["Ga", 0.0, 0.75, 0.1715], ["Ga", 0.25, 0.5, 0.1715], ["Ga", 0.5, 0.25, 0.1715], ["Ga", 0.75, 0.0, 0.1715], ["Ga", 0.5, 0.75, 0.1715], ["Ga", 0.75, 0.5, 0.1715], ["P", 0.125, 0.125, 0.1287], ["P", 0.375, 0.375, 0.1287], ["P", 0.125, 0.625, 0.1287], ["P", 0.375, 0.875, 0.1287], ["P", 0.625, 0.125, 0.1287], ["P", 0.875, 0.375, 0.1287], ["P", 0.625, 0.625, 0.1287], ["P", 0.875, 0.875, 0.1287], ["Ga", 0.0116, 0.9936, 0.0871], ["Ga", 0.256, 0.2421, 0.0855], ["Ga", 0.0151, 0.4903, 0.0858], ["Ga", 0.2615, 0.7403, 0.0847], ["Ga", 0.5095, 0.9929, 0.0855], ["Ga", 0.754, 0.2431, 0.087], ["Ga", 0.5078, 0.4947, 0.0837], ["Ga", 0.7577, 0.7416, 0.0857], ["P", 0.1405, 0.3668, 0.0411], ["P", 0.3829, 0.1137, 0.0417], ["P", 0.1525, 0.8799, 0.0436], ["P", 0.3885, 0.6178, 0.0376], ["P", 0.637, 0.3643, 0.0402], ["P", 0.8826, 0.1172, 0.049], ["P", 0.6398, 0.8693, 0.0426], ["P", 0.896, 0.6185, 0.042], ["Ga", 0.0094, 0.229, 0.005], ["Ga", 0.2871, 0.9808, 0.9922], ["Ga", 0.017, 0.7662, 0.0059], ["Ga", 0.2814, 0.4694, 0.9958], ["Ga", 0.4944, 0.2432, 0.9996], ["Ga", 0.7864, 0.9816, 0.0035], ["Ga", 0.5136, 0.7581, 0.998], ["Ga", 0.7988, 0.4642, 0.0042], ["Al", 0.6086, 0.4484, 0.8053], ["O", 0.7721, 0.5086, 0.9475], ["O", 0.9952, 0.6237, 0.8127], ["Hf", 0.0428, 0.4683, 0.7765], ["Hf", 0.0336, 0.7805, 0.7737], ["Al", 0.337, 0.415, 0.647], ["O", 0.6823, 0.5934, 0.7946], ["Hf", 0.2736, 0.6853, 0.7163], ["Al", 0.8252, 0.3626, 0.9274], ["O", 0.8813, 0.4541, 0.5644], ["O", 0.3884, 0.3789, 0.6987], ["Al", 0.3491, 0.3633, 0.8289], ["O", 0.1317, 0.3533, 0.7323], ["O", 0.1546, 0.5889, 0.5707], ["Hf", 0.0166, 0.4755, 0.6025], ["O", 0.4036, 0.9613, 0.6326], ["Hf", 0.7623, 0.1477, 0.6054], ["O", 0.639, 0.023, 0.6285], ["Al", 0.6975, 0.7141, 0.8323], ["O", 0.9971, 0.9374, 0.7393], ["Hf", 0.1413, 0.42, 0.8912], ["O", 0.7427, 0.8061, 0.583], ["Al", 0.7287, 0.5342, 0.7445], ["Al", 0.0492, 0.7963, 0.4988], ["O", 0.0468, 0.9481, 0.4784], ["Al", 0.4138, 0.2623, 0.4963], ["Al", 0.8819, 0.9489, 0.8518], ["O", 0.3576, 0.9097, 0.8665], ["O", 0.7593, 0.1603, 0.5438], ["O", 0.1452, 0.2754, 0.9238], ["O", 0.6914, 0.2817, 0.9113], ["Al", 0.4151, 0.6379, 0.6212], ["Hf", 0.5156, 0.0225, 0.6833], ["O", 0.7015, 0.336, 0.8263], ["O", 0.5528, 0.7111, 0.8617], ["Al", 0.2857, 0.3962, 0.7413], ["O", 0.1633, 0.0852, 0.6317], ["O", 0.045, 0.8805, 0.8276], ["Al", 0.2451, 0.9532, 0.7385], ["Al", 0.5837, 0.7239, 0.6914], ["O", 0.3864, 0.3131, 0.7747], ["O", 0.5528, 0.9972, 0.8981], ["O", 0.3341, 0.4404, 0.8858], ["O", 0.3878, 0.2659, 0.6165], ["O", 0.1147, 0.3518, 0.5659], ["O", 0.0693, 0.6518, 0.7226], ["Al", 0.006, 0.1131, 0.6406], ["O", 0.955, 0.6447, 0.6248], ["O", 0.3709, 0.5573, 0.5127], ["Al", 0.188, 0.6669, 0.924], ["O", 0.1989, 0.826, 0.522], ["O", 0.5691, 0.604, 0.4575], ["O", 0.629, 0.8797, 0.7053], ["O", 0.6558, 0.5448, 0.5359], ["Hf", 0.4737, 0.8302, 0.9051], ["O", 0.8604, 0.7452, 0.7481], ["Hf", 0.542, 0.877, 0.5895], ["Al", 0.1283, 0.1161, 0.9261], ["O", 0.5576, 0.511, 0.9052], ["Al", 0.5029, 0.3363, 0.5851], ["O", 0.7802, 0.7406, 0.488], ["Hf", 0.8142, 0.9002, 0.7203], ["Hf", 0.7424, 0.3776, 0.5374], ["O", 0.6013, 0.7247, 0.9471], ["O", 0.0154, 0.0194, 0.9046], ["O", 0.4079, 0.3735, 0.9717], ["O", 0.6597, 0.3109, 0.5983], ["O", 0.9707, 0.4537, 0.6659], ["O", 0.0897, 0.4618, 0.482], ["Al", 0.6812, 0.6103, 0.9173], ["O", 0.32, 0.3143, 0.537], ["O", 0.2776, 0.0498, 0.9388], ["O", 0.5476, 0.278, 0.5291], ["O", 0.8855, 0.4978, 0.7423], ["O", 0.8137, 0.0779, 0.7401], ["O", 0.1642, 0.0622, 0.7732], ["Hf", 0.9245, 0.8206, 0.6033], ["O", 0.9681, 0.7695, 0.5448], ["O", 0.5102, 0.179, 0.9442], ["O", 0.4436, 0.4814, 0.606], ["O", 0.9031, 0.0067, 0.6193], ["O", 0.3858, 0.0148, 0.7254], ["O", 0.7822, 0.628, 0.8729], ["Al", 0.7181, 0.7141, 0.5374], ["O", 0.2306, 0.0777, 0.5501], ["O", 0.089, 0.1026, 0.9807], ["O", 0.3949, 0.1066, 0.4833], ["O", 0.3037, 0.5835, 0.6592], ["Al", 0.5056, 0.3067, 0.7303], ["O", 0.3389, 0.6833, 0.9017], ["O", 0.104, 0.7813, 0.9512], ["O", 0.9559, 0.0859, 0.8203], ["O", 0.0184, 0.1786, 0.6925], ["Hf", 0.9812, 0.1254, 0.7537], ["O", 0.5514, 0.0051, 0.5469], ["Hf", 0.4937, 0.3403, 0.9132], ["O", 0.3397, 0.8937, 0.4532], ["O", 0.9565, 0.3028, 0.7904], ["Al", 0.0656, 0.3329, 0.6819], ["O", 0.0704, 0.6027, 0.8906], ["Al", 0.6718, 0.1067, 0.9139], ["Al", 0.1156, 0.0286, 0.8263], ["Al", 0.2035, 0.7497, 0.571], ["Al", 0.4378, 0.5784, 0.8727], ["O", 0.1931, 0.525, 0.9507], ["Al", 0.9426, 0.6722, 0.8651], ["Hf", 0.9129, 0.6314, 0.6891], ["O", 0.106, 0.6974, 0.4565], ["O", 0.4313, 0.2459, 0.8615], ["Hf", 0.8472, 0.2438, 0.8412], ["O", 0.2191, 0.8084, 0.7649], ["Hf", 0.2277, 0.2198, 0.5876], ["O", 0.6247, 0.1169, 0.4621], ["O", 0.4513, 0.6947, 0.7204], ["O", 0.4646, 0.4863, 0.8261], ["O", 0.5427, 0.725, 0.638], ["O", 0.9122, 0.8159, 0.8901], ["Al", 0.2383, 0.9335, 0.6378], ["O", 0.1623, 0.1324, 0.4506], ["O", 0.5557, 0.7515, 0.5377], ["Hf", 0.3729, 0.0775, 0.8857], ["O", 0.3781, 0.3538, 0.4519], ["O", 0.18, 0.3956, 0.8276], ["O", 0.4039, 0.8606, 0.9687], ["O", 0.3573, 0.7534, 0.5887], ["O", 0.204, 0.1089, 0.8626], ["O", 0.2446, 0.5414, 0.7585], ["O", 0.7746, 0.3364, 0.479], ["O", 0.7415, 0.0643, 0.9591], ["O", 0.7784, 0.8486, 0.8235], ["O", 0.5631, 0.1858, 0.7025], ["O", 0.9232, 0.2382, 0.6197], ["O", 0.8756, 0.8135, 0.6695], ["O", 0.8955, 0.3368, 0.9775], ["O", 0.782, 0.0843, 0.8705], ["Hf", 0.2144, 0.4694, 0.5249], ["Al", 0.6199, 0.1196, 0.5181], ["Hf", 0.233, 0.0007, 0.4951], ["O", 0.6143, 0.4142, 0.7499], ["Al", 0.5176, 0.6139, 0.5113], ["O", 0.9306, 0.3547, 0.8847], ["O", 0.1283, 0.8439, 0.6087], ["O", 0.7108, 0.6202, 0.6987], ["Al", 0.9847, 0.8864, 0.932], ["O", 0.1806, 0.3555, 0.6431], ["O", 0.9031, 0.8714, 0.9804], ["O", 0.2261, 0.8666, 0.6889]]}, "structure_after_r2scan": {"lattice_angstrom": [[10.9, 0.0, 0.0], [0.0, 10.9, 0.0], [0.0, 0.0, 31.77]], "sites_fractional": [["Ga", 0.0201, 0.036, 0.4248], ["Ga", 0.2495, 0.2556, 0.4204], ["Ga", 0.0406, 0.5453, 0.4352], ["Ga", 0.232, 0.777, 0.4281], ["Ga", 0.4663, 0.0186, 0.4387], ["Ga", 0.7222, 0.2442, 0.4355], ["Ga", 0.4766, 0.4967, 0.4274], ["Ga", 0.7169, 0.7213, 0.4341], ["P", 0.1184, 0.3891, 0.386], ["P", 0.3763, 0.1268, 0.3819], ["P", 0.1156, 0.8888, 0.3805], ["P", 0.3556, 0.6323, 0.3887], ["P", 0.6157, 0.3754, 0.3877], ["P", 0.8638, 0.1367, 0.3901], ["P", 0.6105, 0.8778, 0.3952], ["P", 0.8697, 0.6201, 0.3916], ["Ga", 0.9962, 0.2537, 0.3445], ["Ga", 0.2517, 0.0015, 0.3407], ["Ga", 0.992, 0.7468, 0.3443], ["Ga", 0.248, 0.5012, 0.3424], ["Ga", 0.5021, 0.2516, 0.342], ["Ga", 0.7441, 0.9957, 0.3477], ["Ga", 0.4977, 0.7529, 0.3468], ["Ga", 0.7503, 0.4972, 0.3453], ["P", 0.125, 0.125, 0.3002], ["P", 0.375, 0.375, 0.3002], ["P", 0.125, 0.625, 0.3002], ["P", 0.375, 0.875, 0.3002], ["P", 0.625, 0.125, 0.3002], ["P", 0.875, 0.375, 0.3002], ["P", 0.625, 0.625, 0.3002], ["P", 0.875, 0.875, 0.3002], ["Ga", 0.0, 0.0, 0.2573], ["Ga", 0.25, 0.25, 0.2573], ["Ga", 0.0, 0.5, 0.2573], ["Ga", 0.25, 0.75, 0.2573], ["Ga", 0.5, 0.0, 0.2573], ["Ga", 0.75, 0.25, 0.2573], ["Ga", 0.5, 0.5, 0.2573], ["Ga", 0.75, 0.75, 0.2573], ["P", 0.125, 0.375, 0.2144], ["P", 0.375, 0.125, 0.2144], ["P", 0.125, 0.875, 0.2144], ["P", 0.375, 0.625, 0.2144], ["P", 0.625, 0.375, 0.2144], ["P", 0.875, 0.125, 0.2144], ["P", 0.625, 0.875, 0.2144], ["P", 0.875, 0.625, 0.2144], ["Ga", 0.0, 0.25, 0.1715], ["Ga", 0.25, 0.0, 0.1715], ["Ga", 0.0, 0.75, 0.1715], ["Ga", 0.25, 0.5, 0.1715], ["Ga", 0.5, 0.25, 0.1715], ["Ga", 0.75, 0.0, 0.1715], ["Ga", 0.5, 0.75, 0.1715], ["Ga", 0.75, 0.5, 0.1715], ["P", 0.125, 0.125, 0.1287], ["P", 0.375, 0.375, 0.1287], ["P", 0.125, 0.625, 0.1287], ["P", 0.375, 0.875, 0.1287], ["P", 0.625, 0.125, 0.1287], ["P", 0.875, 0.375, 0.1287], ["P", 0.625, 0.625, 0.1287], ["P", 0.875, 0.875, 0.1287], ["Ga", 0.0069, 0.9977, 0.0868], ["Ga", 0.2519, 0.2455, 0.0847], ["Ga", 0.0106, 0.4934, 0.0849], ["Ga", 0.2569, 0.7442, 0.0842], ["Ga", 0.5049, 0.9965, 0.0851], ["Ga", 0.7489, 0.2475, 0.0867], ["Ga", 0.5028, 0.4977, 0.0833], ["Ga", 0.7533, 0.7451, 0.0854], ["P", 0.1314, 0.3663, 0.0393], ["P", 0.376, 0.1156, 0.0402], ["P", 0.1436, 0.8828, 0.0426], ["P", 0.3802, 0.6202, 0.0367], ["P", 0.6275, 0.3655, 0.0391], ["P", 0.8759, 0.1204, 0.0486], ["P", 0.6316, 0.8713, 0.0421], ["P", 0.8889, 0.622, 0.041], ["Ga", 0.9964, 0.2314, 0.002], ["Ga", 0.2749, 0.9832, 0.9908], ["Ga", 0.0035, 0.7738, 0.0044], ["Ga", 0.2692, 0.4738, 0.9942], ["Ga", 0.4842, 0.2464, 0.9968], ["Ga", 0.7739, 0.9888, 0.0031], ["Ga", 0.5016, 0.7631, 0.9968], ["Ga", 0.7868, 0.4689, 0.0037], ["Al", 0.5861, 0.4558, 0.8034], ["O", 0.754, 0.5131, 0.9471], ["O", 0.9719, 0.6307, 0.8119], ["Hf", 0.0107, 0.468, 0.7788], ["Hf", 0.0138, 0.7879, 0.7723], ["Al", 0.3203, 0.4314, 0.6456], ["O", 0.6619, 0.6003, 0.7937], ["Hf", 0.2551, 0.7022, 0.7145], ["Al", 0.8085, 0.3681, 0.9269], ["O", 0.8838, 0.4549, 0.564], ["O", 0.3663, 0.3973, 0.6977], ["Al", 0.3275, 0.37, 0.8277], ["O", 0.1101, 0.3791, 0.7325], ["O", 0.1517, 0.6066, 0.5677], ["Hf", 0.0158, 0.4907, 0.6019], ["O", 0.3842, 0.9747, 0.6321], ["Hf", 0.7451, 0.1659, 0.6069], ["O", 0.6247, 0.0356, 0.6274], ["Al", 0.6766, 0.7205, 0.8316], ["O", 0.9731, 0.9453, 0.7389], ["Hf", 0.1228, 0.4273, 0.8912], ["O", 0.7354, 0.8307, 0.5835], ["Al", 0.7065, 0.5461, 0.7428], ["Al", 0.0031, 0.8026, 0.4952], ["O", 0.021, 0.9571, 0.4761], ["Al", 0.4117, 0.2667, 0.4956], ["Al", 0.8613, 0.9532, 0.852], ["O", 0.3359, 0.9171, 0.8663], ["O", 0.7575, 0.1692, 0.5456], ["O", 0.1228, 0.2824, 0.9234], ["O", 0.677, 0.287, 0.9087], ["Al", 0.3992, 0.653, 0.6173], ["Hf", 0.4943, 0.0346, 0.6817], ["O", 0.6754, 0.3405, 0.8244], ["O", 0.5307, 0.7182, 0.8595], ["Al", 0.2664, 0.4188, 0.741], ["O", 0.1467, 0.1011, 0.6307], ["O", 0.0217, 0.8879, 0.8264], ["Al", 0.2257, 0.9675, 0.7389], ["Al", 0.566, 0.7361, 0.688], ["O", 0.3631, 0.3259, 0.7728], ["O", 0.5342, 0.0006, 0.897], ["O", 0.3147, 0.446, 0.8845], ["O", 0.3733, 0.2788, 0.6181], ["O", 0.1215, 0.3702, 0.5641], ["O", 0.0512, 0.6705, 0.719], ["Al", 0.9904, 0.1282, 0.6423], ["O", 0.9514, 0.6585, 0.6242], ["O", 0.3918, 0.5662, 0.5105], ["Al", 0.1693, 0.6732, 0.9228], ["O", 0.1612, 0.8361, 0.5197], ["O", 0.5817, 0.6163, 0.4544], ["O", 0.61, 0.8908, 0.7023], ["O", 0.6759, 0.5655, 0.5324], ["Hf", 0.454, 0.8349, 0.9038], ["O", 0.8398, 0.7517, 0.7467], ["Hf", 0.546, 0.8872, 0.5858], ["Al", 0.1104, 0.1216, 0.9224], ["O", 0.5394, 0.5186, 0.9032], ["Al", 0.479, 0.347, 0.581], ["O", 0.808, 0.7627, 0.4808], ["Hf", 0.7925, 0.9068, 0.719], ["Hf", 0.7385, 0.39, 0.5368], ["O", 0.585, 0.7309, 0.9454], ["O", 0.9969, 0.0236, 0.8999], ["O", 0.396, 0.3785, 0.9697], ["O", 0.6392, 0.3247, 0.5954], ["O", 0.9527, 0.4664, 0.6641], ["O", 0.1183, 0.4739, 0.4797], ["Al", 0.6636, 0.615, 0.917], ["O", 0.337, 0.3277, 0.5407], ["O", 0.2609, 0.0589, 0.9384], ["O", 0.5509, 0.2856, 0.524], ["O", 0.8635, 0.5058, 0.7409], ["O", 0.7908, 0.0862, 0.7363], ["O", 0.1398, 0.0713, 0.7738], ["Hf", 0.9151, 0.8365, 0.6061], ["O", 0.9269, 0.7693, 0.5445], ["O", 0.4935, 0.1847, 0.9402], ["O", 0.4226, 0.4947, 0.6027], ["O", 0.8904, 0.0188, 0.6223], ["O", 0.3678, 0.0256, 0.7252], ["O", 0.7617, 0.634, 0.8719], ["Al", 0.7504, 0.7417, 0.5343], ["O", 0.2126, 0.0975, 0.5465], ["O", 0.0602, 0.0999, 0.9756], ["O", 0.3786, 0.1146, 0.4818], ["O", 0.2859, 0.6021, 0.6553], ["Al", 0.4817, 0.3194, 0.7281], ["O", 0.3185, 0.6889, 0.8997], ["O", 0.0892, 0.7906, 0.9495], ["O", 0.93, 0.0934, 0.8196], ["O", 0.0056, 0.1934, 0.6941], ["Hf", 0.9558, 0.1305, 0.7536], ["O", 0.5445, 0.0207, 0.5452], ["Hf", 0.4757, 0.3486, 0.9105], ["O", 0.3275, 0.8995, 0.455], ["O", 0.9267, 0.3084, 0.7907], ["Al", 0.0468, 0.3485, 0.6823], ["O", 0.0499, 0.6088, 0.89], ["Al", 0.6492, 0.1121, 0.9148], ["Al", 0.0911, 0.0368, 0.8274], ["Al", 0.1959, 0.7669, 0.5679], ["Al", 0.4183, 0.5862, 0.8709], ["O", 0.1773, 0.5317, 0.9497], ["Al", 0.9218, 0.6787, 0.8646], ["Hf", 0.8963, 0.639, 0.6878], ["O", 0.0839, 0.7074, 0.4545], ["O", 0.4105, 0.2521, 0.8593], ["Hf", 0.8176, 0.248, 0.8426], ["O", 0.199, 0.8217, 0.7637], ["Hf", 0.2173, 0.2306, 0.5877], ["O", 0.6204, 0.1205, 0.4614], ["O", 0.4326, 0.7129, 0.7163], ["O", 0.4429, 0.4939, 0.8245], ["O", 0.5296, 0.7358, 0.6341], ["O", 0.892, 0.8212, 0.8902], ["Al", 0.2214, 0.9511, 0.6378], ["O", 0.1496, 0.1353, 0.4478], ["O", 0.5788, 0.7736, 0.531], ["Hf", 0.3563, 0.084, 0.8853], ["O", 0.3743, 0.3583, 0.4516], ["O", 0.1579, 0.4033, 0.8266], ["O", 0.3887, 0.864, 0.9677], ["O", 0.3534, 0.7664, 0.5811], ["O", 0.1836, 0.1173, 0.863], ["O", 0.2359, 0.5656, 0.7567], ["O", 0.7723, 0.3424, 0.4787], ["O", 0.7157, 0.0775, 0.9616], ["O", 0.758, 0.8546, 0.8229], ["O", 0.5393, 0.2007, 0.6991], ["O", 0.9074, 0.251, 0.6211], ["O", 0.8543, 0.8201, 0.6679], ["O", 0.8808, 0.3416, 0.9763], ["O", 0.76, 0.0862, 0.8714], ["Hf", 0.2301, 0.4867, 0.5258], ["Al", 0.6223, 0.131, 0.5174], ["Hf", 0.2105, 0.0076, 0.4937], ["O", 0.592, 0.4257, 0.7477], ["Al", 0.5378, 0.6317, 0.509], ["O", 0.9098, 0.3611, 0.8831], ["O", 0.1182, 0.8589, 0.6059], ["O", 0.6903, 0.6305, 0.6965], ["Al", 0.969, 0.8951, 0.9308], ["O", 0.1612, 0.3727, 0.6426], ["O", 0.8878, 0.8776, 0.9791], ["O", 0.2002, 0.8873, 0.6883]]}, "definitions": "The barrier for holes is the channel's valence edge less the insulator's, and that for electrons is the insulator's conduction edge less the channel's. By our own rule, the glass's valence edge passes over one filled level for every 20 anions, which in oxides usually puts it 0.2 to 0.7 eV under the highest, and with nitrogen can put it further. Its conduction edge passes over up to as many empty levels that are spread over fewer than ten atoms.", "run_times": ["r²SCAN and HSE06 on the channel's crystal in our DFT code (8 atoms): 15 s on 16 vCPUs (AMD EPYC).", "melt, quench and vibrations of the glass with PET-MAD, 6 runs (108 atoms): 1,012 to 2,528 s each on 4 vCPUs (AMD EPYC, Intel Xeon).", "r²SCAN relaxation of the glass in our DFT code, 6 runs (108 atoms): 90 to 277 s each on 16 vCPUs (AMD EPYC, Intel Xeon).", "levels of the glass in our DFT code, once with HSE06 and twice with dielectric-dependent PBE0, 6 runs (108 atoms): 257 to 540 s each on 16 vCPUs (AMD EPYC, Intel Xeon).", "melt and quench of the insulator on the channel with PET-MAD, 10 runs (235 atoms): 700 to 1,082 s each on 16 vCPUs (AMD EPYC, Intel Xeon).", "r²SCAN relaxation of the stack in our DFT code, 10 runs (235 atoms): 134 to 686 s each on 16 vCPUs (AMD EPYC, Intel Xeon)."]}